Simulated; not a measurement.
{"formula": "ZnO", "space_group": "P6_3mc", "property": "sound speeds, the Debye temperature, and rough estimates of the thermal conductivity", "method": {"name": "Christoffel's equation for sound, starting from the crystal as relaxed in PBE", "program": "dft", "run_in": "PBE", "by_quantity": ["Debye temperature, longitudinal speed of sound, transverse speed of sound: PBE, from the elastic constants"], "in_general": "The elastic constants, from strained cells in the ground state's own method, give the speeds and the Debye temperature. Cahill's model gives the conductivity of a glass, and Slack's formula a rough one for the crystal, with no scattering calculated and the anharmonicity guessed from Poisson's ratio. In our test on 51 measured crystals, with r²SCAN's elastic constants, Slack's was typically off by a factor of 2.6, either way. The ground state's own program gives the stresses. Our own scripts fit the elastic constants to them, and apply the published formulas."}, "structure": {"cell": {"a": 3.279, "c": 5.293}, "sites": [["Zn", "2b", "1/3", "2/3", 0], ["O", "2b", "1/3", "2/3", 0.3791]], "relaxed_in": "PBE", "starting_structure": "a measured one from the Crystallography Open Database"}, "values": {"longitudinal_sound_speed_of_a_polycrystal_in_km/s": 5.81, "shear_sound_speed_of_a_polycrystal_in_km/s": 2.76, "Debye_mean_of_the_sound_speeds_in_km/s": 3.1, "highest_sound_speed_in_any_direction_in_km/s": 6.05, "lowest_sound_speed_in_any_direction_in_km/s": 2.6, "acoustic_impedance_of_a_polycrystal_in_MRayl": 31.8, "Debye_temperature_from_the_elastic_constants_in_K": 400, "least_lattice_thermal_conductivity_at_300_K_by_Cahill's_model_in_W/(m_K)": 1.02, "lattice_thermal_conductivity_at_300_K_by_Slack's_formula_in_W/(m_K)": 5.1}, "notes_on_the_results": {"notes": ["Sound, from the elastic constants by the DFT code's PBE: in a polycrystal 5.81 km/s lengthwise and 2.76 in shear, from a bulk modulus of 129 GPa, a shear modulus of 41.8 GPa and a density of 5.48 g/cm³. Its acoustic impedance is 31.8 MRayl.", "The three waves' speeds in km/s are 5.87, 2.74 and 2.60 along a; 6.05, 2.60 and 2.60 along c. Over all directions they range from 2.60 to 6.05.", "Debye temperature: 400 K, from a mean speed of 3.10 km/s, which is over the single crystal's directions and weights the slowest waves most.", "Cahill's model gives 1.02 W/(m K) at 300 K for the conductivity that its lattice would have as a glass, which is roughly the least that it could have.", "Slack's formula gives 5.1 W/(m K) at 300 K, for 4 atoms in the primitive cell and a Grüneisen parameter of 2.17, which is only guessed from Poisson's ratio, 0.35. No scattering of phonons was calculated."]}, "run_times": {"this_calculation": ["PBE relaxation in a fixed cell for the elastic constants, 4 runs (4 atoms, 1,352 k-points): from 9 s (3 steps) to 30 s (4 steps) on 4 vCPUs (Intel Xeon), summing to 75 s."]}}